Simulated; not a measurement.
{"formula": "AuSe", "space_group": "C2/m", "property": "relaxed structure and ground state", "method": {"name": "r²SCAN+D4", "program": "dft", "in_general": "The crystal is relaxed with density functional theory in a plane-wave PAW code, using r²SCAN+D4, with spin. That is r²SCAN, a meta-GGA functional, with the D4 correction for dispersion forces. DFT starts from a learned potential's guess (PET-MAD or PET-OMat) where that lies near the starting structure, and from the starting structure too where the guess goes far. A few collinear magnetic orders are tried wherever a moment survives, and the relaxation keeps the starting symmetry unless such an order lowers it. All this is at 0 K, for perfectly ordered crystals, without zero-point energy, spin–orbit coupling or a Hubbard U. D4 adds an attraction between pairs of atoms, whose strength goes by their elements, their numbers of neighbours and their estimated charges, and a term for triples. For many elements the pairs' strength can change abruptly with the number of neighbours, which put steps of up to 40 meV per atom in the energies of their measured crystals as we scaled the cells. Such steps turned up with Be, Na, Mg, K, Ca, Cr, Mn, Fe, Co, Ni, Rb, Sr, Tc, Ru, Pd, In, Sn, Cs, Ba, Eu, Re, Os, Tl and Pb, though seldom with some of them. Smaller ones, of up to about 7 meV per atom, also turned up with some of the other elements, most often Mo and W.", "caveats": ["Another known form has the same space group, so a measurement may be of that."]}, "structure": {"cell": {"a": 8.493, "b": 3.685, "c": 6.354, "beta": 105.29}, "sites": [["Au", "2a", 0, 0, 0], ["Au", "2d", 0, 0.5, 0.5], ["Se", "4i", 0.1552, 0, 0.7293]], "relaxed_in": "r²SCAN+D4", "starting_structure": "a measured one from the Crystallography Open Database", "before_relaxation": {"space_group": "C2/m", "cell": {"a": 8.355, "b": 3.663, "c": 6.262, "beta": 106.03}, "sites": [["Au", "2a", 0, 0, 0], ["Au", "2d", 0, 0.5, 0.5], ["Se", "4i", 0.162, 0, 0.732]]}}, "values": {"volume_Å3_per_atom": 23.98, "density_g_per_cm3": 9.55, "formation_energy_eV_per_atom": -0.108, "band_gap_eV": 0.05, "least_direct_gap_eV": 1.03, "magnetic_order": "none"}, "measured": ["Measured at an unlisted temperature: a = 8.355 Å, b = 3.663 Å, c = 6.262 Å and β = 106.03° (Rabenau and Schulz, Journal of the Less Common Metals, 1976; COD 1510294). The relaxed volume is 4.1% larger. In the measured cell, the relaxed fractional coordinates put every atom within 0.06 Å of its measured place."], "notes_on_the_results": {"notes": ["Relaxed AuSe: space group C2/m, 4 atoms in the primitive cell, 23.98 Å³ per atom, 9.55 g/cm³", "Neighbours: Au1 has 2 Se at 2.43 Å (180° apart) [4 more Se at 3.50 Å]. Au2 has 4 Se at 2.50 Å [AuSe₄ square, angles 85 to 95°]. Se has 3 Au (1 at 2.43 and 2 at 2.50 Å). The shortest Au–Au distance is 3.67 Å.", "The strongest bonds, judged by their lengths, form layers, and the shortest contact between those is Au–Se at 3.50 Å.", "Formation energy: −0.108 eV per atom, from fcc Au (space group Fm-3m) and trigonal Se (space group P3_121).", "Magnetism: no moments survive from a start with parallel spins.", "Band gap (r²SCAN+D4): 0.05 eV, indirect, from a point near k = (0.81, 0, −0.37) to a point near k = (0.98, 0.29, 0.02). The least direct gap is 1.03 eV, at a point near k = (1, 0.27, 0). Here k is in the reciprocal axes of the conventional cell."]}, "run_times": {"this_calculation": ["r²SCAN+D4 single point, 4 runs (4 atoms): from 5 s (120 k-points, light settings) to 8 s (400 k-points) on 4 vCPUs (AMD EPYC), summing to 26 s.", "r²SCAN+D4 relaxation (4 atoms, 192 k-points, 8 steps): 15 s on 4 vCPUs (AMD EPYC).", "r²SCAN+D4 relaxation (4 atoms, 400 k-points, 5 steps): 8 s on 16 vCPUs (AMD EPYC).", "r²SCAN+D4 single point with band energies, 4 runs (4 atoms, 240 k-points): from 7 s (bands at 15 k-points) to 14 s (bands at 371 k-points) on 4 vCPUs (AMD EPYC), summing to 37 s.", "Together these used 7.3 vCPU-minutes."]}}